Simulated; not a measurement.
{"formula": "Ca2MnO4", "space_group": "I4_1/acd", "property": "barrier to an atom's migration", "of": {"atom": "O", "mechanism": "interstitial", "path": "the easiest"}, "method": {"name": "r²SCAN+U (U = 1.7 eV on Mn) in a supercell, on paths from nudged elastic bands in the learned potential PET-OMat", "program": "The DFT code, with UPET 0.3.1 and ASE 3.30 for the paths", "known_error": "For insulators' own interstitials we have compared only four barriers with measurements, and plain r²SCAN was 0.2 to 0.4 eV too low for F in three fluorites, and 0.06 for Ag in AgBr; none of those tests was on a magnet."}, "notes": ["The barrier is the least energy, above the lowest form of one isolated interstitial, at which the hops that were found join into an endless path. The energy to make the interstitial, its binding to other defects, and zero-point motion are left out.", "The supercell has 112 atoms and repeats every 10.3 Å, with the crystal's lattice held. The supercell is neutral, but its interstitial may pass charge to the crystal's bands, and a real one may be charged.", "The potential's own figures, the hops' lengths and the size corrections come from structures that the learned potential PET-OMat relaxed and DFT didn't. The potential was trained on PBE.", "Each energy has its own size correction, for the strain between the defect and its periodic copies, which the potential finds in a cell of 224 atoms.", "The search follows a limited number of forms and hops, and can miss a lower path.", "Fixed settings of the search for hops, unless a run says otherwise: BFGS relaxes the defect's forms to 0.015 eV/Å or for 150 steps, whichever comes first. Each hop is first relaxed halfway along, in up to 5 of the roomiest ways past the atoms in between. Only hops that may bear on a barrier, and a few more, get a band, by one of those ways. Another way gets one only if its middle lies below that band's top, so a lower way can be missed. A band starts with 5 to 9 images between its ends, and has springs of 1 eV/Å² and the improved tangent. FIRE moves it to 0.3 eV/Å or for 25 steps, and then, with its top image climbing and looser limits for the others, to 0.04 eV/Å or for 80 steps. A band that passes a resting place is split there. A top image that hasn't settled is then moved on its own, by BFGS. A hop is given up if its ends relax to other places, if over 0.12 eV/Å is left on its top image, or if an atom jumps over 2.2 Å between images. In a larger cell BFGS relaxes each form and saddle to 0.01 eV/Å or for 110 steps, with a saddle kept from moving along its unstable mode, or along its band if none is found. It counts as lost there if its fastest atom's distance to one of its 4 nearest neighbours changes by over 0.3 Å. Any band still running 120 minutes into the search is stopped, and so is any relaxation at 180 minutes.", "Fixed settings of the denser bands in PET-OMat: up to 12 hops that still have no saddle, and may decide the easiest path or the barrier that was asked for, get such bands from two starts, and keep the lower. Those have 7 to 35 images between their ends, whatever number the run has set, and springs of 5 eV/Å². FIRE moves them whole for up to 250 steps, and only then do their top images climb, by BFGS. They are given up 220 minutes into the search, and in this potential the search's other two limits on time are 180 minutes longer than usual.", "Fixed settings of DFT's correction of a hop: it takes up to 10 quasi-Newton steps, which start from the potential's force constants and move no atom over 0.2 Å. They end once the next is predicted to change the energy by under 0.02 eV, or 0.06 after the last that is allowed, and that change is added. A saddle whose first forces reach 0.15 eV/Å (rms) is also tested by a step off it, if any step is left.", "The remaining notes are on the crystal's structure and ground state.", "In our tests on oxides, the gap in r²SCAN with a U missed measured ones by 0.5 eV on average, and was about as often too wide as too narrow.", "r²SCAN+U can choose the wrong magnetic order, or give one to a crystal that really has none."], "caution": "Some of these results are doubtful; see the notes after them.", "values": {"barrier_eV": 0.87, "path_crosses_the_crystal": "in the ab plane", "hops_calculated_in_DFT": [{"between": "form A and form A", "atoms_move_in_step": false, "atoms_move_by_Å": [3.86, 1.1], "saddle_above_the_lowest_form_eV": 0.87}, {"between": "form A and form B", "atoms_move_in_step": false, "atoms_move_by_Å": [3.67, 1.1], "saddle_above_the_lowest_form_eV": 0.87}, {"between": "form A and form A", "atoms_move_in_step": false, "atoms_move_by_Å": [2.55, 2.55], "saddle_above_the_lowest_form_eV": 0.88}, {"between": "form A and form B", "atoms_move_in_step": false, "atoms_move_by_Å": [2.62, 2.55], "saddle_above_the_lowest_form_eV": 0.88}, {"between": "form B and form B", "atoms_move_by_Å": [3.72, 1.11], "saddle_above_the_lowest_form_eV": 0.88}, {"between": "form B and form B", "atoms_move_in_step": false, "atoms_move_by_Å": [3.87, 1.11], "saddle_above_the_lowest_form_eV": 0.88}, {"between": "form B and form B", "atoms_move_in_step": false, "atoms_move_by_Å": [2.54, 2.54], "saddle_above_the_lowest_form_eV": 0.88}, {"between": "form B and form B", "atoms_move_in_step": false, "atoms_move_by_Å": [3.77, 1.11], "saddle_above_the_lowest_form_eV": 0.88}, {"between": "form B and form B", "atoms_move_in_step": false, "atoms_move_by_Å": [2.62, 2.62], "saddle_above_the_lowest_form_eV": 0.89}, {"between": "form A and form A", "atoms_move_in_step": false, "atoms_move_by_Å": [2.61, 2.61], "saddle_above_the_lowest_form_eV": 0.9}, {"between": "form A and form B", "atoms_move_in_step": false, "atoms_move_by_Å": [2.61, 2.54], "saddle_above_the_lowest_form_eV": 0.9}], "energy_above_the_lowest_form_eV": {"form A": 0.0, "form B": 0.04}, "neighbours_of_the_atom_that_moves_farthest": {"at_the_limiting_saddle": "2 Ca at 2.12 Å and 2 O at 1.89 Å", "nearest_other_atom_there": "Ca at 2.98 Å", "nearest_Ca_there_had_they_not_moved": "1.78 Å", "nearest_Ca_when_it_is_on_its_lattice_site": "5 at 2.30 to 2.59 Å"}, "size_correction_in_the_barrier_eV": -0.02, "by_the_learned_potential_alone": {"barrier_eV": 0.74, "energies_along_the_limiting_hop_without_size_correction_eV": [0.0, 0.11, 0.39, 0.1, 0.0, 0.12, 0.76, 0.14, 0.0, 0.14, 0.76, 0.18, 0.16, 0.07, 0.0], "limiting_hop_bows_by_Å": 1.4}}, "structure": {"origin_choice": 2, "cell": {"a": 5.169, "c": 24.134}, "sites": [["Ca", "16d", 0, 0.25, 0.0507], ["Mn", "8a", 0, 0.25, 0.375], ["O", "16d", 0, 0.25, 0.2945], ["O", "16f", 0.2053, 0.4553, 0.125]], "relaxed_in": "r²SCAN+U (U = 1.7 eV on Mn)", "starting_structure": "a calculated one from the Materials Project"}, "ground_state": {"method": "r²SCAN+U", "program": "dft", "energy_above_hull_meV_per_atom": 0, "magnetic_order": "antiferromagnetic"}, "notes_on_the_results": {"notes": ["As the potential relaxes it, without DFT, the interstitial can rest in several forms. Form A is at (0.36, 0.13, 0.02), with 3 Ca at 2.17 to 2.29 Å and 1 O at 1.47 Å. Form B, which is 0.03 eV higher, is at (0.12, 0.11, 0.48), with 3 Ca at 2.18 to 2.29 Å and 1 O at 1.47 Å.", "For the interstitial, DFT's energy is that of a structure which the potential relaxed and DFT didn't, since DFT's forces on it were already small. The path that was followed crosses the crystal along a, or along a like direction in a separate row. With other hops, which only the potential followed here and puts no higher than the limiting one, a path crosses the crystal in the ab plane.", "In the potential, and before any correction for the cell's size, the limiting hop has a resting place on the way, 0.76 eV below the saddle.", "The supercell's net moment is 0.0 μB with the interstitial at rest, and 0.0 at the saddle. Each was started from one pattern of spins, and other states of the spins or orbitals, which weren't searched, could shift the barrier.", "On the potential's interstitial and saddle, r²SCAN+U found forces of 0.06 eV/Å (rms). Relaxing the saddle in r²SCAN+U moved atoms by up to 0.08 Å. That took 1 step for the saddle.", "Of 80 candidate hops, the potential has a finished band for 35. The search dropped 23 of the 80 beforehand, for lying over about 5 eV halfway or for sliding to another resting place. With no correction for the cell's size, it has the limiting hop's top at 0.76 eV. The lowest hops that this calculation left to the potential are one from form A to form A, in which 2 atoms move together, by 1.10 and 1.10 Å, with its top at 0.39 eV; one from form A to form B, in which 2 atoms move together, by 1.11 and 1.10 Å, at 0.39 eV; one from form B to form B, in which 2 atoms move together, by 1.11 and 1.11 Å, at 0.43 eV. Those with no finished band include one from form B to form B, in which 2 atoms move, by 3.38 and 3.12 Å, whose roughly relaxed middle lies at 2.43 eV.", "No barrier is given for all three directions, since the search in the learned potential failed to reach the saddle of a hop that may decide the barrier.", "For such a defect a potential can be much farther from DFT than for a simple ion in a salt. To the potential this lattice is squeezed, with a mean pressure of 6.0 GPa, which can shift its own values. PET-OMat learned the oxides and fluorides of Mn with a Hubbard U. PET-OMat takes no spins as input, and learned mostly from parallel ones.", "In the supercell the potential has 0.76 eV for the saddle that limits its own easiest path, and on the same structures, with no atom moved, a second potential, MACE-MPA-0, has 0.90 eV."]}, "run_times": {"this_property": ["The learned potential PET-OMat, relaxations and nudged elastic bands for an interstitial's hops, then single points of the smaller cell in MACE-MPA-0 (113 atoms, at least 35 paths, minima and saddles relaxed again with 225 atoms): 4.6 h on 16 vCPUs (AMD EPYC).", "The learned potential PET-OMat, finite-difference Hessian to precondition DFT's steps, 13 runs (113 atoms): 78 s to 2.1 min each on 4 vCPUs, summing to 20 min.", "r²SCAN+U single point, 25 runs (113 atoms, 1 k-point, spin-polarised): 17 to 37 s each on 16 vCPUs, summing to 9.3 min.", "Together these used 78 vCPU-hours."]}}